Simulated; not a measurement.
{"formula": "Zn7Al", "space_group": "P-6m2", "property": "relaxed structure and formation energy", "method": {"name": "r²SCAN", "program": "dft", "known_error": "On alloys and other crystals with few anions or none in our tests, it missed measured formation enthalpies by 0.05 eV per atom and volumes by 1.5% on average. Its competing phases and elements may have used any of our builds. Put on one zero, their energies agreed within 0.13 meV per atom in nine of ten, but about one magnetic run in fifty ended in another state."}, "notes": ["The hull is built from a list of measured and predicted phases of these elements, in the same method. Most of those were relaxed by a learned potential and then loosely by DFT, which in a few left the potential's cell as it was.", "The states at the Fermi level are averaged over about 0.1 eV.", "A label such as Zn1 counts that element's sites, in the structure's order.", "The formation energy is relative to hcp Zn and fcc Al."], "values": {"formation_energy_eV_per_atom": 0.028, "energy_above_hull_meV_per_atom": 28, "cohesive_energy_eV_per_atom": 1.71, "band_gap_eV": 0.0, "states_at_fermi_level_per_eV_per_atom": 0.21, "unenhanced_sommerfeld_coefficient_mJ_per_K2_per_mol_of_atoms": 0.49, "density_g_per_cm3": 6.81, "volume_Å3_per_atom": 14.77, "magnetic_order": "none", "dimensions_of_bonding": 3, "is_polar": false, "nearest_neighbours_Å": {"Zn–Zn": 2.61, "Zn–Al": 2.62}, "neighbours": {"Zn1": "12 Zn (6 at 2.62 and 6 at 2.92 Å) [anticuboctahedron]", "Zn2": "10 Zn (2 at 2.61, 4 at 2.62 and 4 at 2.91 Å) and 2 Al at 2.92 Å [anticuboctahedron]", "Zn3": "10 Zn (4 at 2.62, 4 at 2.91 and 2 at 2.92 Å) and 2 Al at 2.62 Å [anticuboctahedron]", "Al": "12 Zn (6 at 2.62 and 6 at 2.92 Å) [anticuboctahedron]"}, "lowest_mixture_of_other_formulas": [{"formula": "Zn", "share_of_atoms": 0.875}, {"formula": "Al", "share_of_atoms": 0.125}], "energy_above_that_mixture_meV_per_atom": 28}, "structure": {"cell": {"a": 5.231, "c": 4.987}, "sites": [["Zn", "1a", 0, 0, 0], ["Zn", "3j", 0.5004, 0.4996, 0], ["Zn", "3k", 0.8333, 0.1667, 0.5], ["Al", "1d", "1/3", "2/3", 0.5]], "relaxed_in": "r²SCAN", "before_relaxation": {"source": "a calculated one, made by putting other elements into a structure from the Materials Project or the Crystallography Open Database and relaxing it with the learned potential PET-OMat", "space_group": "P-6m2", "cell": {"a": 5.392, "c": 4.891}, "sites": [["Zn", "1a", 0, 0, 0], ["Zn", "3j", 0.5004, 0.4996, 0], ["Zn", "3k", 0.8333, 0.1667, 0.5], ["Al", "1d", "1/3", "2/3", 0.5]]}}, "notes_on_the_results": {"notes": ["DFT reaches this structure both by itself and after a learned potential has taken the relaxation's first steps. No distortion of lower symmetry was looked for, except any that an order of spins or orbitals brings, so the crystal may be unstable against one.", "Another structure of this formula, one from Alexandria in space group I4/mmm, lies 7 meV per atom above the crystal.", "No lower state came from starting with parallel spins."]}, "run_times": {"relaxation_and_ground_state": ["The learned potential PET-MAD, first guess at the structure, which DFT may not use (8 atoms): 15 s on 4 vCPUs (AMD EPYC).", "r²SCAN single point, 6 runs (8 atoms): from 9 s (5×5×5 k-mesh, spin-polarised) to 20 s (10×10×10 k-mesh) on 4 vCPUs (AMD EPYC), summing to 73 s.", "r²SCAN relaxation, 3 runs (8 atoms): from 17 s (150 k-points, 10 steps) to 20 s (162 k-points, 11 steps) on 4 vCPUs (AMD EPYC), summing to 56 s.", "r²SCAN relaxation (8 atoms, 10×10×10 k-mesh, 5 steps): 9 s on 16 vCPUs (AMD EPYC).", "r²SCAN single point with band energies (8 atoms, 8×8×8 k-mesh, bands at 171 k-points): 18 s on 4 vCPUs (AMD EPYC).", "Together these used 13 vCPU-minutes."]}}